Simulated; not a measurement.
{"material": "amorphous Al₄₉Si₁₉La₁₈Hf₁₄ oxynitride with 23% N", "family": "amorphous high-κ oxides", "design": {"base": "Al", "second": "Hf", "second_percent": 14, "third": "La", "third_percent": 18, "fourth": "Si", "fourth_percent": 19, "nitrogen": 23}, "nominal_atomic_percent": {"Al": 19.65, "Hf": 5.62, "La": 7.22, "N": 13.78, "O": 46.12, "Si": 7.62}, "method": "One cell of this glass, which learned potentials quenched from the melt and DFT then relaxed. One cell's values scatter about the glass's. Springs kept the hot anions from pairing. So fast a quench leaves more disorder than a real glass has, and the composition may really crystallise or unmix. VASP then calculated the cells in r²SCAN+rVV10 at one k-point, without spin. A cell counts as relaxed if no force is over 0.15 eV/Å. A learned potential proposes how the ions follow a strain or a field, and directions in which it slides are pinned. That can leave one cell's modulus a fifth too high. The moduli are Voigt's averages, an upper bound. Neighbours are counted within 1.32 times the cation's usual distance to its three nearest anions, and their means are over the cations. The mean bond length averages each kind of bond's median. The formation energy is from the elements' crystals and molecules, whose runs had their own cutoff and k-meshes, with no correction. The electrons' responses are plain r²SCAN's. The spectrum is of independent electrons on a finer mesh, with the empty bands raised by HSE06's shift. Tauc's line is fitted where α is 30,000 to 200,000 per cm, and no gap is given where it ends well below the cells' lowest transitions. The index is at 633 nm, from ε∞ in a finite field, with that spectrum's dispersion.", "check_against_measurements": {"summary": "Against measurements on dense films and bulk glasses of oxides and oxynitrides, this method's mean error, and its root-mean-square error in a change, were: density 1% low and 5% (45 cases); Young's modulus 18% low and 21% (29 cases); index 1% high and 3% (34 cases); dielectric constant κ 3% low and 37% (76 cases); Tauc gap 13% low and 23% (31 cases, and 1 with no value). Over amorphous materials of all sorts, they were 1% high and 2% for 50 bond lengths, and 1% high and 13% for 53 coordination numbers. No formation energy or thermal conductivity was compared.", "properties": {"density": {"bar": "met", "least_change_taken_as_resolved": "12%"}, "Young's modulus": {"bar": "missed, with an error in a change of 21% (23% among films), against a bar of 11% and 64% for predicting no change", "least_change_taken_as_resolved": "26%"}, "refractive index": {"bar": "missed, with an error in a change of 4.1% among films, against a bar of 3.5% and 19% for predicting no change", "least_change_taken_as_resolved": "7%"}, "dielectric constant κ": {"bar": "missed, with an error in a change of 37% (45% among films), against a bar of 15% and 90% for predicting no change", "least_change_taken_as_resolved": "57%"}, "Tauc gap": {"bar": "missed, with an error in a change of 23%, against a bar of 9% and 39% for predicting no change", "least_change_taken_as_resolved": "26%"}, "mean bond length": {"bar": "missed, with an error in a change of 2.7% among films, against a bar of 2% and 22% for predicting no change", "least_change_taken_as_resolved": "4%"}, "mean coordination number": {"bar": "missed, with an error in a change of 13% (15% among films), against a bar of 10% and 69% for predicting no change", "least_change_taken_as_resolved": "17%"}}}, "atoms_in_the_cell": {"Al": 20, "Hf": 5, "La": 7, "N": 13, "O": 45, "Si": 7}, "density_g_per_cm3": 4.745, "youngs_modulus_gpa": 120.533, "mean_coordination": 5.026, "mean_bond_length_angstrom": 2.028, "formation_energy_ev_per_atom": -2.884, "static_dielectric_constant": 14.041, "refractive_index": 1.897, "tauc_gap_ev": 4.906, "bulk_modulus_gpa": 97.345, "shear_modulus_gpa": 46.587, "electronic_dielectric_constant": 3.508, "hse06_gap_between_levels_at_gamma_ev": 4.356, "failures": [], "structure_from_the_learned_potential": {"cubic_cell_side_angstrom": 10.748, "positions_angstrom": {"Al": [[0.641, 3.865, 4.237], [4.325, 0.532, 2.717], [6.953, 9.981, 4.12], [2.767, 2.284, 6.037], [0.038, 1.593, 7.848], [2.384, 10.144, 6.33], [1.077, 9.602, 3.521], [4.243, 8.8, 4.551], [5.859, 3.37, 6.262], [7.296, 1.726, 2.151], [2.079, 2.828, 9.217], [3.587, 10.633, 9.097], [6.147, 10.57, 1.054], [3.184, 4.928, 7.136], [2.029, 5.362, 10.55], [0.33, 9.37, 8.204], [10.418, 6.937, 9.77], [7.055, 4.358, 3.939], [8.87, 7.495, 3.844], [5.236, 0.259, 6.499]], "Hf": [[9.836, 4.068, 9.057], [10.419, 6.183, 6.502], [4.341, 2.525, 0.38], [7.191, 7.659, 10.278], [9.872, 10.308, 5.649]], "La": [[9.013, 4.864, 1.52], [3.583, 4.422, 3.261], [3.213, 7.527, 8.399], [7.295, 1.215, 8.798], [9.639, 9.424, 1.342], [3.33, 8.337, 1.19], [6.782, 6.655, 6.867]], "N": [[7.514, 8.576, 3.064], [0.54, 8.261, 6.683], [6.423, 5.702, 9.921], [3.239, 8.557, 6.016], [7.473, 5.998, 3.286], [10.254, 4.316, 5.546], [10.034, 0.005, 7.664], [8.126, 3.499, 9.839], [6.208, 0.398, 2.89], [1.904, 5.995, 6.322], [9.639, 5.981, 8.313], [9.823, 1.579, 4.832], [5.762, 7.216, 1.185]], "O": [[4.997, 4.416, 1.224], [1.647, 7.743, 4.096], [2.107, 10.1, 8.115], [8.978, 7.094, 0.223], [2.078, 6.256, 1.572], [1.451, 6.901, 9.768], [3.967, 2.22, 2.408], [6.695, 4.297, 7.579], [2.619, 3.611, 0.169], [3.736, 9.113, 9.929], [2.141, 2.979, 4.575], [6.548, 1.482, 0.511], [10.572, 3.104, 2.792], [1.356, 5.307, 3.586], [1.652, 2.109, 7.363], [7.722, 3.459, 5.333], [7.312, 9.64, 0.164], [9.343, 2.631, 7.368], [4.996, 7.442, 3.703], [7.968, 10.257, 5.476], [8.923, 1.049, 2.161], [5.544, 9.758, 5.249], [6.952, 8.15, 8.428], [0.056, 4.994, 10.62], [6.229, 1.683, 6.659], [2.313, 4.503, 8.649], [5.475, 4.23, 4.692], [3.401, 9.874, 3.345], [0.331, 2.432, 9.403], [7.451, 3.369, 2.562], [0.504, 0.367, 2.637], [10.438, 8.774, 9.718], [4.394, 0.038, 0.972], [5.494, 3.083, 9.501], [1.072, 8.545, 1.988], [10.147, 6.695, 2.752], [8.845, 7.038, 5.553], [3.213, 1.5, 9.673], [4.56, 6.038, 7.309], [3.991, 3.419, 6.608], [3.768, 6.175, 10.46], [10.036, 9.071, 3.896], [1.218, 10.461, 5.093], [3.577, 0.71, 6.01], [5.132, 10.682, 8.226]], "Si": [[1.053, 6.764, 2.791], [6.425, 7.271, 2.807], [10.196, 1.533, 3.132], [6.685, 4.188, 9.235], [1.869, 7.579, 5.777], [5.211, 5.786, 0.352], [9.255, 2.983, 5.708]]}}, "structure_relaxed_by_dft": {"cubic_cell_side_angstrom": 10.702, "positions_angstrom": {"Al": [[0.628, 3.862, 4.233], [4.282, 0.547, 2.727], [6.932, 9.953, 4.104], [2.756, 2.274, 6.012], [0.038, 1.562, 7.827], [2.371, 10.128, 6.326], [1.145, 9.599, 3.508], [4.191, 8.755, 4.519], [5.842, 3.342, 6.228], [7.26, 1.718, 2.124], [2.07, 2.823, 9.217], [3.581, 10.597, 9.071], [6.102, 10.536, 1.035], [3.178, 4.895, 7.097], [2.039, 5.346, 10.493], [0.325, 9.317, 8.217], [10.376, 6.882, 9.754], [6.998, 4.337, 3.906], [8.817, 7.454, 3.811], [5.22, 0.245, 6.447]], "Hf": [[9.782, 4.04, 8.967], [10.376, 6.157, 6.479], [4.346, 2.512, 0.386], [7.183, 7.653, 10.21], [9.839, 10.175, 5.663]], "La": [[8.989, 4.824, 1.491], [3.538, 4.428, 3.221], [3.278, 7.492, 8.366], [7.336, 1.109, 8.686], [9.604, 9.376, 1.373], [3.338, 8.286, 1.185], [6.811, 6.581, 6.858]], "N": [[7.488, 8.558, 3.034], [0.506, 8.262, 6.648], [6.414, 5.684, 9.838], [3.222, 8.536, 6.014], [7.424, 5.988, 3.29], [10.2, 4.278, 5.567], [9.943, 10.686, 7.694], [8.112, 3.48, 9.826], [6.166, 0.406, 2.88], [1.9, 5.981, 6.312], [9.542, 5.977, 8.271], [9.765, 1.535, 4.823], [5.765, 7.198, 1.147]], "O": [[5.005, 4.407, 1.22], [1.651, 7.728, 4.093], [2.093, 10.057, 8.11], [8.934, 7.045, 0.234], [2.083, 6.222, 1.569], [1.462, 6.891, 9.703], [3.95, 2.235, 2.42], [6.704, 4.23, 7.545], [2.6, 3.608, 0.19], [3.773, 9.081, 9.895], [2.13, 2.997, 4.569], [6.497, 1.491, 0.492], [10.511, 3.096, 2.797], [1.309, 5.313, 3.581], [1.637, 2.092, 7.331], [7.673, 3.445, 5.298], [7.288, 9.623, 0.148], [9.276, 2.58, 7.347], [4.916, 7.431, 3.605], [7.922, 10.176, 5.5], [8.885, 1.029, 2.146], [5.501, 9.71, 5.191], [6.87, 8.149, 8.36], [0.058, 5.003, 10.532], [6.232, 1.651, 6.59], [2.311, 4.485, 8.616], [5.422, 4.207, 4.663], [3.312, 9.845, 3.337], [0.322, 2.414, 9.378], [7.43, 3.357, 2.538], [0.529, 0.378, 2.624], [10.376, 8.725, 9.725], [4.349, 0.049, 0.986], [5.442, 3.093, 9.461], [1.085, 8.492, 1.986], [10.086, 6.689, 2.718], [8.827, 7.025, 5.522], [3.194, 1.494, 9.653], [4.571, 5.987, 7.233], [3.99, 3.382, 6.602], [3.765, 6.153, 10.412], [10.009, 9.041, 3.877], [1.203, 10.449, 5.097], [3.572, 0.71, 5.964], [5.107, 10.638, 8.173]], "Si": [[1.044, 6.772, 2.771], [6.394, 7.257, 2.771], [10.15, 1.515, 3.131], [6.665, 4.148, 9.2], [1.855, 7.563, 5.77], [5.22, 5.766, 0.33], [9.194, 2.934, 5.683]]}}, "run_times": ["melt and quench on the learned potential PET-MAD-S 1.6 (with VASP's single points, to correct its pressure), 6 runs (97 to 102 atoms): 3,932 to 7,378 s each on 4 vCPUs (AMD EPYC, Intel Xeon).", "r²SCAN+rVV10 relaxation in VASP, 6 runs (97 to 102 atoms): 368 to 960 s each on 16 vCPUs (AMD EPYC).", "r²SCAN response to a field in VASP, 4 runs (97 to 102 atoms): 1,752 to 2,486 s each on 16 vCPUs (AMD EPYC).", "r²SCAN+rVV10 force constants in VASP, 4 runs (97 to 102 atoms): 384 to 1,137 s each on 16 vCPUs (AMD EPYC).", "r²SCAN+rVV10 elastic constants in VASP, 5 runs (97 to 102 atoms): 1,009 to 2,526 s each on 16 vCPUs (AMD EPYC).", "HSE06 levels in VASP, 4 runs (97 to 102 atoms): 143 to 265 s each on 16 vCPUs (AMD EPYC, Intel Xeon).", "r²SCAN optical spectrum in VASP, 4 runs (97 to 102 atoms): 573 to 960 s each on 16 vCPUs (AMD EPYC).", "r²SCAN+rVV10 elastic constants in VASP, with no result: 1,313 s on 16 vCPUs (AMD EPYC)."]}